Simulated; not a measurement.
{"formula": "ScGeSbO6", "space_group": "P4_2nm", "property": "point defect", "of": {"defect": "Ge on Sb's site"}, "method": {"name": "r²SCAN supercell at one k-point, searched from several starting structures in PBEsol, relaxed in VASP, given its energies by single points in our DFT code, corrected for its size, and set against HSE06's band edges", "program": "VASP 6.6.1 for the supercells' structures, with our DFT code for their energies, our DFT code for the band edges and the permittivity, and pydefect 0.10.1 for the correction", "known_error": "This sort of defect wasn't checked systematically, but donors' levels deeper than 0.1 eV were 0.4 eV from measured ones on average, and anion vacancies' 0.6 eV, and localised holes were up to 0.8 eV too deep; formation energies were 0.5 eV off for Schottky and Frenkel pairs, nearly all in halides, and a like calculation of neutral oxygen vacancies was 0.8 eV off. All those tests but the oxygen vacancies' had VASP's energies for the supercells, and not our DFT code's. The cells weren't relaxed again in our DFT code, which would usually change the energies only slightly. A capture's relaxation and emission peak are more sensitive to that."}, "notes": ["Charges from +1 to −1 were calculated, in a supercell of 90 atoms whose images lie 10.3 Å apart. There, at one mean-value k-point, away from Γ, VASP relaxed nine defect structures with PBEsol, and then, with r²SCAN, the best at each charge that the defect held. A relaxation stops, often at its first step in the second functional, once it is predicted to gain under 4 meV more in the first or 8 meV in the second, and that gain is counted. One that runs out of steps may have up to 50 meV left. The size correction (after Kumagai and Oba) uses a static permittivity of 12.4 to 14.9 by axis.", "The remaining notes are on the crystal's structure and ground state.", "The gap in r²SCAN is typically 20 to 30% too narrow, by our tests."], "caution": "Some of these results are doubtful; see the notes after them.", "values": {"host_band_gap_eV": 3.79, "stable_charges": [0, -1], "further_charges_may_be_stable": true, "transition_levels": [{"charges": "0/-1", "above_valence_band_eV": 0.98, "below_conduction_band_eV": 2.81, "kind": "hole localised at the defect"}], "formation_energy_with_fermi_level_at_valence_band_top_eV": {"0": 1.94, "-1": 2.92}, "formation_energy_with_fermi_level_in_mid_gap_eV": 1.03, "growth_for_these_energies": {"favours_the_defect": "most", "chemical_potentials_from_elements_at_0_K_eV": {"Ge": -3.25, "Sb": -2.8}, "in_equilibrium_with": ["the phases into which the crystal would decompose, in its place", "O₂ gas at 1000 K and 1 bar", "solid ScSbO₄ from OQMD", "solid Sc₂Ge₂O₇ from the Materials Project"]}, "opposite_growth": {"chemical_potentials_from_elements_at_0_K_eV": {"Ge": -3.25, "Sb": -2.3}, "in_equilibrium_with": ["the phases into which the crystal would decompose, in its place", "solid GeO₂ from the Materials Project", "solid SbO₂ from the Materials Project"], "adds_to_formation_energy_eV": 0.5}, "unpaired_electrons": {"0": 1, "-1": 0}, "capture_of_a_carrier": {"charge_before": 0, "captures": "electron", "zero_phonon_line_eV": 2.81, "relaxation_energy_eV": 1.2, "mean_phonon_energy_meV": 60, "huang_rhys_factor": 20.1, "classical_barrier_to_nonradiative_capture_eV": 0.53, "emission_peak_if_radiative_eV": 1.6, "emission_width_at_300_K_eV": 0.7}}, "structure": {"cell": {"a": 4.631, "c": 9.16}, "sites": [["Sc", "2a", 0, 0, 0], ["Ge", "2a", 0, 0, 0.332], ["Sb", "2a", 0, 0, 0.6668], ["O", "4c", 0.184, 0.184, 0.4934], ["O", "4c", 0.1955, 0.1955, 0.1784], ["O", "4c", 0.2069, 0.2069, 0.8257]], "relaxed_in": "r²SCAN", "starting_structure": "a calculated one from the Alexandria database"}, "ground_state": {"method": "r²SCAN", "program": "our DFT code", "energy_above_hull_meV_per_atom": 48, "magnetic_order": "none"}, "notes_on_the_results": {"notes": ["Aligned by the mean electrostatic potential, HSE06's valence-band top lies 0.85 eV below r²SCAN's, and its conduction-band bottom 0.33 eV above r²SCAN's, whose gap is 2.61 eV with the supercell's settings. These values leave out spin–orbit coupling, which hardly changes the ground state's gap. Unless it is said below, a deep level stays put while those edges move, so its depth changes by that edge's shift.", "The formation energies and levels are from single points in our DFT code with r²SCAN, at the same k-point, on the structures that VASP relaxed: the perfect cell's and the defect's at charges of +1, 0 and −1, and also as the trapped hole distorts it. The elements' energies are our DFT code's too, as the chemical potentials are. The structures, the spins, the orbitals that decide which states count and the relaxation that follows a capture are VASP's. So are r²SCAN's own gap and band edges above, and the energy by which the perfect crystal traps a carrier, which therefore compares only roughly with the energies here.", "At the level (0/−1) the hole is localised on a single O (one with 2 Ge and 1 Sc neighbours). Its energy is taken from the orbital that it empties, in the distorted cell with that orbital filled, since r²SCAN would spread it out, and moves with the valence-band top from r²SCAN to HSE06. It isn't known whether the defect can turn positive, since no starting structure put a second hole into the first one's distortion.", "At a charge of −1, it has 6 O at 1.93 Å, where Sb had 6 O at 1.99 Å. At a charge of 0 the defect has the localised hole. 76% of its orbital is on one O. The O's 2 bonds to Ge, of 1.90 to 1.92 Å, lengthen by between 0.07 and 0.14 Å, and its bond to Sc, of 2.06 Å, lengthens by 0.18 Å.", "These energies put the crystal 36 meV per atom above its competing phases of other formulas, so it is taken as level with them, which narrows the chemical potentials' range or fixes them.", "At a charge of 0 the defect can capture an electron from the conduction-band bottom, which frees 2.81 eV. The atoms then move, by 2.2 amu^½ Å in mass-weighted distance, and give 1.20 eV to phonons, so the emission peaks at 1.60 eV. Of that relaxation, 0.32 eV is the correction for the cell's size, mostly for the ions' polarisation beyond it. The motion and its forces are only those within the cell. By the forces that set off that motion, the phonons' mean energy is 60 meV, and so the Huang–Rhys factor is 20. That makes the band 0.63 eV wide at half its height in the cold, and 0.70 eV at 300 K. The two states' parabolas cross 0.53 eV up, which is the classical barrier to capture without light. Any error in HSE06's gap passes into these energies. Stiff modes rule the phonons' mean energy, so the Huang–Rhys factor is a lower bound. In our tests in GaN, this method's emission peaks were 0.15 to 0.9 eV too low.", "By this method a hole also traps itself in the perfect crystal, by 0.27 eV, so no more than the rest of its depth binds it to the defect.", "O₂ is taken as no richer than at 1000 K and 1 bar, and all else is at 0 K. With the Fermi level less than 0.87 eV below the conduction-band bottom its energy is below zero, so it would form until it had pushed the Fermi level back.", "Only the nearest neighbours are listed, so longer bonds may be left out. HSE06 often makes so wide a gap too narrow, by a few tenths of an eV or, in the widest, by over 2 eV, so levels may lie further from one edge or both than is given, and one just inside the true gap may be missed. The edges' error also passes into the formation energies of charged states, and of those with a shallow or localised carrier.", "The remaining notes are on the crystal's structure and ground state.", "The crystal lies 48 meV per atom above another structure of this formula, one from our own calculations in space group P321."]}, "run_times": {"this_property": ["Our DFT code, r²SCAN single point (18 atoms, 75 k-points): 6 s on 4 vCPUs (AMD EPYC).", "Our DFT code, HSE06 single point (18 atoms, 75 k-points): 30 s on 16 vCPUs (AMD EPYC).", "Our DFT code, r²SCAN single point with band energies (18 atoms, 128 k-points, bands at 4 k-points): 9 s on 4 vCPUs (AMD EPYC).", "Our DFT code, r²SCAN DFPT Γ-point phonons, permittivity and Born charges with their ground state (18 atoms, 64 k-points, further k-points of its own for the field's response): 41 s on 16 vCPUs (AMD EPYC).", "pydefect, finite-size charge corrections, 15 runs: 2 to 4 s each on 4 vCPUs, summing to 33 s.", "Our DFT code, r²SCAN single point, 5 runs (90 atoms, 1 k-point): from 31 s to 83 s (spin-polarised) on 4 vCPUs (Intel Xeon), summing to 4.7 min.", "Our DFT code, r²SCAN single point with band energies (18 atoms, 128 k-points, bands at 15 k-points): 29 s on 4 vCPUs (Intel Xeon).", "Its runs, timed or not, include those on the perfect crystal, and any on an element, but not those behind its hull of competing phases."]}}